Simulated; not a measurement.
{"series": "RhH(PF3)4* → Rh(PF3)4* + H* on Rh(111)", "what_changes": "the layer that covers the face", "about": "These values are gathered from the members' own records, and the series may have further members that aren't given here. A pair of members is compared in the methods that have both. The methods disagree on it if two put it in opposite orders, each by more than any stated margin, and it's otherwise too close to tell if one is within that margin. Signs are counted likewise. A percentage is null where the mean size is within the margin. Agreement between methods doesn't show that they're right.", "quantities": [{"quantity": "the top above the free molecule, in eV", "methods_and_checks": ["Plane-wave PAW DFT. rev-vdW-DF2 made the structures and vibrations, from starts that learned potentials proposed, and r²SCAN+rVV10, optB88-vdW and RPBE are single points on those structures. optB88-vdW is close kin to rev-vdW-DF2, so their agreement shows little. RPBE has no dispersion, so it binds large fragments too weakly, to the slab and to each other. A star marks what is adsorbed. Energies are electronic, with no zero-point energy unless they say so. PET-MAD ran with D3 dispersion. A covered cell keeps its whole layer, and no barrier to getting through that is counted. Against 15 barriers of small molecules on Ru, Rh, Ir and NiAl, derived from measurements (three are those of functionals that match molecular beams, one of them RPBE), the mean absolute error was 0.41 eV (46% of the mean size) in rev-vdW-DF2, 0.50 (55%) in r²SCAN+rVV10, 0.35 (39%) in optB88-vdW and 0.16 (18%) in RPBE. On average rev-vdW-DF2 put the 7 from the gas 0.56 eV (77%) too low, the 5 splittings on the surface 0.29 eV (31%) too low and the 3 recombinations 0.28 eV (22%) too high. In rev-vdW-DF2, 29 differences between them of over 0.2 eV (0.87 on average) were 58% off, and 86% had the right sign. So rev-vdW-DF2 missed our pass mark (0.2 eV and 25%, with differences under 50% off and 85% right in sign). RPBE met it. Trends between faces are barely tested. No measured case had a halogen, a precursor or a large ligand, or was on Mo or a silicide. That check is of clean faces. Among spectators only two values were checked, water's binding among O on Ru and CO's barrier to burning among O on Rh (with 0.44 of a layer, against the measured 0.5), and the mean absolute error was 0.18 eV (20% of the mean size) in rev-vdW-DF2, 0.33 (37%) in r²SCAN+rVV10, 0.18 (21%) in optB88-vdW and 0.27 (30%) in RPBE. These are too few for a pass."], "members": [{"member": "none", "rev-vdW-DF2": -1.82, "r²SCAN+rVV10": -2.88, "optB88-vdW": -1.85, "RPBE": 0.84}, {"member": "PF3*, 3 in the cell, or 1.9 a nm²", "rev-vdW-DF2": -1.79, "r²SCAN+rVV10": -2.9, "optB88-vdW": -1.92, "RPBE": 1.21}, {"member": "CO*, 9 in the cell, or 5.7 a nm²", "note": "Its own record lists doubts.", "rev-vdW-DF2": -0.87, "r²SCAN+rVV10": -2.07, "optB88-vdW": -1.16, "RPBE": 2.5}, {"member": "NH*, 9 in the cell, or 5.7 a nm²", "note": "Its own record lists doubts.", "rev-vdW-DF2": -0.97, "r²SCAN+rVV10": -1.96, "optB88-vdW": -1.04, "RPBE": 2.1}, {"member": "H*, 12 in the cell, or 7.6 a nm²", "rev-vdW-DF2": -1.34, "r²SCAN+rVV10": -2.35, "optB88-vdW": -1.38, "RPBE": 1.41}, {"member": "O*, 12 in the cell, or 7.6 a nm²", "note": "Its own record lists doubts. ", "rev-vdW-DF2": 0.28, "r²SCAN+rVV10": -0.14, "optB88-vdW": -0.02, "RPBE": 1.98}], "agreement": {"margin": 0.05, "all methods but RPBE": {"on_each_member's_sign": {"agree": 5, "disagree": 1}, "on_each_pair's_order": {"agree": 13, "disagree": 1, "too_close_to_tell": 1}}, "all methods": {"on_each_member's_sign": {"agree": 0, "disagree": 6}, "on_each_pair's_order": {"agree": 11, "disagree": 4}}, "r²SCAN+rVV10 against rev-vdW-DF2": {"on_each_member's_sign": {"agree": 5, "disagree": 1}, "on_each_pair's_order": {"agree": 13, "disagree": 1, "too_close_to_tell": 1}, "mean_difference": -0.965, "mean_absolute_difference_as_percent_of_the_mean_size": 81.9, "mean_absolute_difference_in_changes_between_members_as_percent_of_their_mean_size": 31.6}, "optB88-vdW against rev-vdW-DF2": {"on_each_member's_sign": {"agree": 5, "disagree": 0, "too_close_to_tell": 1}, "on_each_pair's_order": {"agree": 13, "disagree": 1, "too_close_to_tell": 1}, "mean_difference": -0.143, "mean_absolute_difference_as_percent_of_the_mean_size": 12.2, "mean_absolute_difference_in_changes_between_members_as_percent_of_their_mean_size": 15.8}, "RPBE against rev-vdW-DF2": {"on_each_member's_sign": {"agree": 1, "disagree": 5}, "on_each_pair's_order": {"agree": 12, "disagree": 2, "too_close_to_tell": 1}, "mean_difference": 2.76, "mean_absolute_difference_as_percent_of_the_mean_size": 234.1, "mean_absolute_difference_in_changes_between_members_as_percent_of_their_mean_size": 72.1}}}]}